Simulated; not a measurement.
{"formula": "Ba2LaAsO6", "space_group": "Fm-3m", "property": "relaxed structure and formation energy", "method": {"name": "r²SCAN", "program": "dft", "known_error": "On oxides and halides in our tests, it missed measured formation enthalpies by 0.07 eV per atom and volumes by 1% on average. Its competing phases and elements may have used any of our builds. Put on one zero, their energies agreed within 0.13 meV per atom in nine of ten, but about one magnetic run in fifty ended in another state."}, "notes": ["A learned potential took the relaxation's first steps, and DFT finished it. No distortion of lower symmetry was looked for, except any that an order of spins or orbitals brings, so the crystal may be unstable against one.", "The hull is built from a list of measured and predicted phases of these elements, in the same method. Most of those were relaxed by a learned potential and then loosely by DFT, which in a few left the potential's cell as it was.", "Our list of phases has no other structure of this formula, so none was compared.", "The gap in r²SCAN is typically 20 to 30% too narrow, by our tests."], "structure": {"cell": {"a": 8.411}, "sites": [["Ba", "8c", 0.25, 0.25, 0.25], ["La", "4a", 0, 0, 0], ["As", "4b", 0.5, 0.5, 0.5], ["O", "24e", 0.2793, 0, 0]], "relaxed_in": "r²SCAN", "before_relaxation": {"source": "a calculated one from the Alexandria database", "space_group": "Fm-3m", "cell": {"a": 8.495}, "sites": [["Ba", "8c", 0.25, 0.25, 0.25], ["La", "4a", 0, 0, 0], ["As", "4b", 0.5, 0.5, 0.5], ["O", "24e", 0.2775, 0, 0]]}}, "values": {"formation_energy_eV_per_atom": -2.764, "energy_above_hull_meV_per_atom": 78, "cohesive_energy_eV_per_atom": 5.56, "band_gap_eV": 4.53, "gap_is_direct": false, "least_direct_gap_eV": 4.58, "density_g_per_cm3": 6.52, "volume_Å3_per_atom": 14.88, "magnetic_order": "none", "dimensions_of_bonding": 3, "is_polar": false, "nearest_neighbours_Å": {"As–O": 1.86, "La–O": 2.35, "Ba–O": 2.98}, "neighbours": {"Ba": "12 O at 2.98 Å [BaO₁₂ cuboctahedron]", "La": "6 O at 2.35 Å [LaO₆ octahedron]", "As": "6 O at 1.86 Å [AsO₆ octahedron]", "O": "1 As at 1.86 Å, 1 La at 2.35 Å and 4 Ba at 2.98 Å"}, "shortest_distances_of_other_pairs_Å": {"Ba–La": 3.64}, "lowest_mixture_of_other_formulas": [{"formula": "Ba3(AsO4)2", "space_group": "R-3m", "share_of_atoms": 0.65, "formation_energy_eV_per_atom": -2.524, "structure_is_from": "the Materials Project"}, {"formula": "BaLa2O4", "space_group": "Pnma", "share_of_atoms": 0.35, "formation_energy_eV_per_atom": -3.432, "structure_is_from": "the Materials Project"}], "energy_above_that_mixture_meV_per_atom": 78}, "notes_on_the_results": {"notes": ["Through its 12 O, Ba shares faces with 6 Ba, 4 La and 4 As, and corners with 12 Ba. Through its 6 O, La shares faces with 8 Ba, and corners with 6 As. Through its 6 O, As shares faces with 8 Ba, and corners with 6 La.", "The formation energy is relative to bcc Ba, double hcp La, black As (not its usual form) and O₂ molecules.", "No moments survive from a start with parallel spins.", "The band gap is indirect, from Γ to X. The least direct gap lies at X."]}, "run_times": {"relaxation_and_ground_state": ["The learned potential PET-MAD, first guess at the structure, which DFT may not use (10 atoms): 16 s on 4 vCPUs (AMD EPYC).", "r²SCAN single point, 2 runs (10 atoms): 5 s (4×4×4 k-mesh, spin-polarised) and 6 s (7×7×7 k-mesh) on 4 vCPUs (AMD EPYC).", "r²SCAN relaxation (10 atoms, 4×4×4 k-mesh, 5 steps): 9 s on 4 vCPUs (AMD EPYC).", "r²SCAN single point with band energies, 2 runs (10 atoms, 4×4×4 k-mesh): 5 s (bands at 12 k-points) and 8 s (bands at 33 k-points) on 4 vCPUs (AMD EPYC).", "Together these used 3.3 vCPU-minutes."]}}